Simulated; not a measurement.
{"formula": "CdIn2F4", "space_group": "I4/mmm", "property": "one free layer's structure and bands, and the energy to peel it off the crystal", "method": {"name": "r²SCAN+rVV10, with HSE06 for the gap that is marked so", "program": "dft", "known_error": "In our tests its exfoliation energies lay within the wide scatter of measurements for three crystals and 35% under the one measurement for a fourth, the gaps of 11 monolayers were on average a fifth narrower than tunnelling spectra give on a substrate (which itself narrows them), and the ionisation energies of three dichalcogenides were within 0.15 eV of the usual values on a substrate, so that with the narrow gaps their affinities came out 0.4 to 0.6 eV too large, while wide-gap BN's ionisation energy was 1.5 eV too small. Those tests were all without HSE06."}, "notes": ["The layer's values leave out spin–orbit coupling.", "The layer was relaxed with about 14 Å of vacuum between its images, keeping its symmetry, and wasn't tested for distortions or unstable vibrations. Its cell is converged to about 0.3% by its stress, with any steps made between relaxations in fixed cells.", "The space group and the ground state are the bulk crystal's, as are the sizes of the errors in the later notes, though their warnings about the method hold for the layer too."], "caution": "Some of these results are doubtful; see the notes after them.", "values": {"exfoliation_energy_meV_per_Å2": 32.5, "exfoliation_energy_meV_per_atom": 68, "layer_band_gap_eV": 2.04, "layer_gap_is_direct": false, "layer_least_direct_gap_eV": 3.15, "layer_valence_top_at": "M", "layer_conduction_bottom_at": "Γ", "layer_band_gap_hse06_eV": 2.59, "layer_ionisation_energy_eV": 5.28, "layer_electron_affinity_eV": 3.24, "layer_magnetic_order": "none", "layer_thickness_between_outermost_nuclei_Å": 5.6, "layer_strain_when_freed_percent": -0.6, "layer_spacing_in_the_crystal_Å": 7.68, "shortest_contact_between_layers_Å": 3.47}, "structure": {"free_layer": {"layer_group_in_its_standard_setting": "p4/mmm", "cell": {"a": 3.815, "b": 3.815, "gamma": 90.0}, "columns": ["element", "x", "y", "height_Å"], "atoms": [["Cd", 0.0, 0.0, 0.0], ["In", 0.5, 0.5, -2.802], ["In", 0.5, 0.5, 2.802], ["F", 0.0, 0.5, -1.345], ["F", 0.5, 0.0, -1.345], ["F", 0.0, 0.5, 1.345], ["F", 0.5, 0.0, 1.345]], "relaxed_in": "r²SCAN+rVV10"}, "bulk_crystal": {"cell": {"a": 3.84, "c": 15.368}, "sites": [["Cd", "2a", 0, 0, 0], ["In", "4e", 0, 0, 0.3202], ["F", "8g", 0, 0.5, 0.0873]], "relaxed_in": "r²SCAN+rVV10", "starting_structure": "a calculated one from the Alexandria database"}}, "ground_state": {"method": "r²SCAN+rVV10", "program": "dft", "energy_above_hull_meV_per_atom": 0, "magnetic_order": "none"}, "notes_on_the_results": {"notes": ["Where the edges lie is less sure than the gap, since other valleys may come close.", "In HSE06, by the DFT code, at the same positions and without spin–orbit coupling, the layer's gap is 2.59 eV, indirect by 1.07 eV. The crystal's gap in HSE06 is 1.16 eV.", "The shortest contact between the crystal's layers is In–In, which may be partly a chemical bond, unlike those in the van der Waals crystals of our tests.", "The remaining notes are on the crystal's structure and ground state.", "At its size, the gap in r²SCAN+rVV10 is typically 20 to 40% too narrow, by our tests, and can be under half the real one."]}, "run_times": {"this_property": ["r²SCAN+rVV10 single point, 4 runs (7 atoms): from 7 s (36 k-points, cell with vacuum) to 14 s (320 k-points) on 4 vCPUs (Intel Xeon), summing to 46 s.", "r²SCAN+rVV10 relaxation in a fixed cell, 3 runs (7 atoms, 64 k-points, cell with vacuum, 4 steps): 11 to 14 s each on 4 vCPUs (Intel Xeon), summing to 37 s.", "r²SCAN+rVV10 single point with band energies, 2 runs (7 atoms, 36 k-points, cell with vacuum): 9 s (bands at 10 k-points) and 17 s (bands at 40 k-points) on 4 vCPUs (Intel Xeon).", "HSE06 single point with band energies, 2 runs (7 atoms): 15 s (147 k-points, bands at 4 k-points) and 18 s (36 k-points, bands at 3 k-points) on 16 vCPUs (Intel Xeon).", "Together these used 16 vCPU-minutes."]}}